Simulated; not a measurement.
{"formula": "NiMnFeS3", "space_group": "P2_1/m", "property": "magnetic ground state among collinear orders", "method": {"name": "r²SCAN+rVV10", "program": "dft", "known_error": "On metals of V to Ni other than oxides and halides in our tests, it told rightly whether a magnet has a net moment or is an antiferromagnet in 82 of 96, made strong magnets' net moments 14% too large on average, and gave moments to 13 of 22 that have no magnetic order. Its competing phases and elements may have used any of our builds. Put on one zero, their energies agreed within 0.13 meV per atom in nine of ten, but about one magnetic run in fifty ended in another state."}, "notes": ["The moments are spins alone, and a site's is that within a sphere whose radius is about 0.4 of its atom's shortest bond.", "A label such as S1 counts that element's sites, in the structure's order.", "Plain r²SCAN's moments in the antiferromagnetic metals that we tested were about right where the measured ones are large, but 1 to 2 μB too high where those are about 2 μB or less. Plain r²SCAN also gives moments, small or large, to many metals that have no magnetic order."], "caution": "Some of these results are doubtful; see the notes after them.", "structure": {"cell": {"a": 6.477, "b": 3.505, "c": 9.253, "beta": 98.34}, "sites": [["Ni", "2e", 0.0631, 0.25, 0.4192], ["Mn", "2e", 0.221, 0.25, 0.697], ["Fe", "2e", 0.617, 0.25, 0.0862], ["S", "2e", 0.5664, 0.25, 0.8388], ["S", "2e", 0.7353, 0.25, 0.497], ["S", "2e", 0.9483, 0.25, 0.179]], "relaxed_in": "r²SCAN+rVV10", "starting_structure": "a calculated one from the Open Quantum Materials Database"}, "values": {"magnetic_order": "antiferromagnetic", "kind_of_order_is_decided_in_this_method": true, "net_moment_μB_per_formula_unit": 0.0, "site_moments_μB": {"Ni": [0.73, -0.73], "Mn": [3.73, -3.73], "Fe": [2.88, -2.88], "S1": [0.06, -0.06], "S2": [0.13, -0.13], "S3": [0.11, -0.11]}, "list_of_orders": [{"order": "Fe opposed to Mn (spins opposed in none of the Fe–Fe pairs at 2.57 Å, all of the Fe–Mn pairs at 2.78 Å, none of the Mn–Mn pairs at 4.70 Å and none at 5.80 Å)", "energy_meV_per_magnetic_atom": 0}, {"order": "spins opposed in none of the Fe–Fe pairs at 2.57 Å, all of the Fe–Mn pairs at 2.78 Å, none of the Mn–Mn pairs at 4.70 Å and all at 5.80 Å", "energy_meV_per_magnetic_atom": 0.5}, {"order": "the ground state's order (spins opposed in all of the Fe–Fe pairs at 2.57 Å, all of the Fe–Mn pairs at 2.78 Å, none of the Mn–Mn pairs at 4.70 Å and all at 5.80 Å)", "energy_meV_per_magnetic_atom": 21}]}, "ground_state": {"method": "r²SCAN+rVV10", "program": "dft", "energy_above_hull_meV_per_atom": 141}, "notes_on_the_results": {"notes": ["By their coarse meshes of k-points, the list's energies can be several meV off.", "Spins are parallel out to 2.52 Å, and opposed in all of the Mn–Ni pairs at 2.63 Å and in all at 2.65 Å.", "This is the lowest state found from 41 collinear starts. The list's distances and energies, per Ni or Mn or Fe atom, are from rougher runs with fewer k-points, on the structure relaxed from parallel spins. With the two compared states relaxed and with the full k-points, this state lies 12.6 meV per Ni or Mn or Fe atom below the state that parallel spins led to. The order that is lowest in the list ends 12.6 meV per Ni or Mn or Fe atom above this one. Some spins of a parallel start turned over by themselves, so there is no relaxed parallel state to compare with. One of the rougher runs did end with its spins parallel on Mn and Fe with Ni opposed, at +199 on the list's scale. The list leaves out further states, from +22 up.", "This order ends lower than in the list, after a relaxation that strains the crystal by up to 1.4% and shifts atoms by up to 0.11 Å.", "The ground state's bands, in r²SCAN+rVV10, touch or overlap only slightly, and that functional can close a real gap."]}}